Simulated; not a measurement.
{"formula": "CeO2", "space_group": "Fm-3m", "property": "pair of antisites", "of": {"defect": "Ce and O on each other's sites", "charge": 0}, "method": {"name": "r²SCAN supercell, relaxed in a fixed cell", "program": "dft", "known_error": "It wasn't checked against measurement; in seven tests a larger cell changed it by up to 0.34 eV, and may change it by more where the two atoms aren't neighbours or leave their sites."}, "notes": ["DFT relaxed at least one pair, and any others may have been relaxed only by a learned potential (PET-OMat).", "Only the neutral defect was calculated, though in a crystal with a gap a charged one may cost less.", "The remaining notes are on the crystal's structure and ground state.", "The gap in r²SCAN is typically 20 to 30% too narrow, by our tests."], "structure": {"cell": {"a": 5.438}, "sites": [["Ce", "4a", 0, 0, 0], ["O", "8c", 0.25, 0.25, 0.25]], "relaxed_in": "r²SCAN", "starting_structure": "a measured one from the Crystallography Open Database"}, "values": {"energy_to_exchange_two_nearby_atoms_eV": null}, "ground_state": {"method": "r²SCAN", "program": "dft", "energy_above_hull_meV_per_atom": 0, "magnetic_order": "none"}, "notes_on_the_results": {"notes": ["Its energy isn't settled. No pair that was calculated stays exchanged: on relaxing, an atom goes back to its own site, or to another site of its element, or a like atom takes the site that it left."]}, "run_times": {"this_property": ["The learned potential PET-OMat, relaxations of a supercell with an antisite pair, 2 runs (60 atoms, 1 defect position): 42 s to 1.8 min each on 16 vCPUs.", "r²SCAN relaxation in a fixed cell, 3 runs (60 atoms, 2×2×2 k-mesh): from 13 min (31 steps) to 25 min (spin-polarised, 6 steps) on 16 vCPUs, summing to 56 min.", "r²SCAN single point, 4 runs (60 atoms, 2×2×2 k-mesh, spin-polarised): 91 s to 22 min each on 16 vCPUs, summing to 36 min.", "r²SCAN single point, 2 runs (3 atoms): 3 s (160 k-points) and 5 s (540 k-points) on 4 vCPUs (Intel Xeon).", "Together these used 25 vCPU-hours.", "Its runs, timed or not, include those on the perfect crystal."]}}